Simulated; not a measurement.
{"formula": "MgSnF6", "space_group": "Fm-3m", "property": "elastic stiffness", "method": {"name": "r²SCAN, from the stresses under strains of about 1% with the atoms relaxed, at 0 K", "program": "dft", "known_error": "In our tests of r²SCAN on semiconductors and insulators without moments, the bulk modulus was typically 6% from the measured one (167 crystals), and the shear modulus 4%, mostly too high (57)."}, "notes": ["The constants are the independent ones, in Voigt's notation.", "The first three moduli are a polycrystal's, as Hill's means of Reuss's and Voigt's bounds, and they give the sound speeds and the Debye temperature. The hydrostatic bulk modulus is a single crystal's, in the limit of zero pressure. The minimum conductivity is Cahill's estimate of what vibrations alone would carry in the same solid fully disordered, at high temperature, and isn't the crystal's.", "An elastically stable crystal can still have unstable vibrations.", "The values leave out spin–orbit coupling.", "The remaining notes are on the crystal's structure and ground state.", "The gap of a halide in r²SCAN is typically 25 to 35% too narrow, by our tests."], "caution": "Some of these results are doubtful; see the notes after them.", "structure": {"cell": {"a": 7.878}, "sites": [["Mg", "4a", 0, 0, 0], ["Sn", "4b", 0.5, 0.5, 0.5], ["F", "24e", 0.2507, 0, 0]], "relaxed_in": "r²SCAN", "starting_structure": "a calculated one from the Open Quantum Materials Database"}, "values": {"bulk_modulus_GPa": 82.1, "shear_modulus_GPa": 41.0, "young_modulus_GPa": 105, "poisson_ratio": 0.29, "elastically_stable": true, "elastic_constants_GPa": {"C11": 202, "C12": 22.3, "C44": 22.7}, "density_g_per_cm3": 3.49, "hydrostatic_bulk_modulus_GPa": 82.1, "bulk_modulus_bounds_GPa": [82.1, 82.1], "shear_modulus_bounds_GPa": [32.4, 49.5], "universal_anisotropy_index": 2.6, "bulk_over_shear_modulus": 2.0, "young_moduli_along_x_y_z_GPa": [197, 197, 197], "linear_compressibilities_along_x_y_z_per_TPa": [4.06, 4.06, 4.06], "longitudinal_sound_speed_km_per_s": 6.26, "transverse_sound_speed_km_per_s": 3.43, "mean_sound_speed_km_per_s": 3.82, "debye_temperature_K": 458, "minimum_lattice_thermal_conductivity_W_per_m_K": 1.2}, "ground_state": {"method": "r²SCAN", "program": "dft", "energy_above_hull_meV_per_atom": 12, "magnetic_order": "none"}, "notes_on_the_results": {"notes": ["The crystal is so anisotropic that its polycrystal's shear modulus, and what follows from that, is only a rough guide.", "The remaining notes are on the crystal's structure and ground state.", "The crystal lies 12 meV per atom above another structure of this formula, one from the Materials Project in space group R-3."]}, "run_times": {"this_property": ["r²SCAN relaxation in a fixed cell for the elastic constants, 2 runs (8 atoms, 6×6×6 k-mesh, 3 steps): 16 to 17 s each on 4 vCPUs (AMD EPYC)."]}}